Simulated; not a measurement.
{"subject": "Diffusion of Zr along the Σ5 (210)[001] symmetric tilt boundary of Al (fcc)", "series": ["Solutes and the host's own atoms diffusing along the Σ5 (210)[001] symmetric tilt boundary of Al (fcc), in which the moving element changes", "Diffusion of Zr along grain boundaries of Al (fcc), in which the boundary changes", "Diffusion of Zr along the Σ5 (210)[001] symmetric tilt boundary of metals, in which the host changes"], "method": "Plane-wave PAW r²SCAN, at a cutoff of 300 eV, with no spin–orbit coupling, zero-point energy, tunnelling or entropy. The periodic cell has 160 sites and one defect, 8.9 Å from its images. Its size is fixed, as are the atoms at its second boundary, 14.8 Å away. The perfect crystal's cell has 108 sites, and meshes that are about as dense. The perfect crystal's lowest form was also relaxed in r²SCAN in a cell of 256 sites. That changes its lowest energy by -0.13 eV in r²SCAN, and the segregation energies count from there. PBEsol and RPBE take r²SCAN's change. The perfect crystal's barriers are still the smaller cell's. A learned potential proposed the defect's forms and the hops between them, some of several atoms at once, within about 4.5 Å of the boundary. An optimiser of ours then relaxed on r²SCAN's forces the forms that might be lowest, and the forms and saddles of the lowest routes, aiming at 0.03 eV/Å, on 4 k-points and with a Gaussian smearing of 0.25 eV. Those runs had no spin. It passed by those of the host's hops that the potential, corrected by the case's DFT results, put about 0.3 eV or more under their route's top. Hops in which atoms pass from site to site in a ring round the cell were left out. Each relaxed hop was traced from end to end, in steps that move no atom by more than about 1 Å, so a short one may have no points but its ends and its top. No frequencies were calculated. Each energy is a single point on 21 k-points, with a search for lower electronic states, extrapolated from a smearing of 0.15 eV. There the program solves a few k-points and interpolates to the rest, and the search's trials take a coarser mesh. The other methods are such single points on r²SCAN's deciding structures, on 21 k-points, scaled to their own volume of Al: PBEsol (300 eV, lengths × 1.0048) and RPBE (300 eV, lengths × 1.0177). Lengths, charges and moments are r²SCAN's. A route is a chain of hops that carries Zr on without end, at least partly along the named direction, and its migration barrier is its highest point over that defect's lowest form. A guest and its vacancy or extra atom travel together, within about half the cell's width, so routes on which they part are left out. Each activation energy counts from the lowest state in its own cell, so where the boundary binds the mover it can have a higher one than the crystal and still carry more. An activation energy adds the cost of forming that defect from the lowest state of Zr in the same cell, with the host's atoms taken from or given to the perfect crystal.", "known_errors": "In random cases without a gap, a second search, twice as hard and on another potential, changed the easiest direction's value by 0.03 eV on average (2% of the mean value), and by over 0.1 eV in 4 of 32, and the other direction's by 0.02 eV on average (1% of the mean value), and by over 0.1 eV in 3 of 32. In tests, mostly of metals' grain boundaries, a new search in a cell of about twice the area changed the easiest direction's value by 0.15 eV on average (8% of the mean value), and by over 0.1 eV in 7 of 12, and the other direction's by 0.13 eV on average (6% of the mean value), and by over 0.1 eV in 3 of 11. One ordered boundary or interface at 0 K isn't a real one, which is more disordered and has many routes. Ti in Al still feels its images in these cells. ", "lab_check": "This sort missed its lab check, of activation energies in metals. Differences between guests in one metal were off by 0.41 eV, or 148% of their measured size. Differences between metals' self-diffusion were off by 0.50 eV, or 54% of their measured size. Most guests' measurements are of the triple product, which includes segregation, and were compared with the route's top over the guest in the perfect crystal. The median of three of our higher-energy boundaries stood for a polycrystal. Each was taken in its easiest direction, though a real polycrystal needs the harder ones too.", "clean_boundary": {"method": "r²SCAN", "crystal": "fcc", "sigma": 5, "disorientation_deg": 36.87, "energy_J_m2": 0.65, "excess_volume_A": 0.49, "work_of_separation_J_m2": 1.67, "roomiest_hole_radius_A": 2.34, "roomiest_hole_radius_in_the_bulk_A": 2.0, "repeat_in_coincidence_cells": 1, "found_by": "A search of 1,592 trials on interatomic potentials, ranked by the learned PET-MAD, varied the grains' slide, the boundary's number of atoms and its repeat, at the crystal's composition. r²SCAN relaxed the lowest candidates, and this is the lowest of those that ended soundly, or the simplest that ties with it."}, "doubts": ["Some of these results are doubtful; see the notes after them."], "in_the_perfect_crystal": [{"defect": "Zr on a site", "searched": {"PET-MAD": {"starts": 5, "forms": 1}, "r²SCAN": {"forms": 1}}, "forms": [{"form": "A", "Zr": {"neighbours_A": {"Al": [2.86, 2.86, 2.86, 2.86, 2.86, 2.86, 2.87, 2.87, 2.87, 2.87, 2.87, 2.87]}, "next_atom_beyond_those_A": 3.99, "Voronoi_volume_A3": 16.6, "from_the_nearest_Al_site_A": 0.0}, "over_the_lowest_form_eV": {"r²SCAN": 0.0}}], "lowest_form_over_the_lowest_state_of_Zr_here_eV": {"r²SCAN": 0.0, "PBEsol": 0.0, "RPBE": 0.0}}, {"defect": "Zr in place of Al, with one Al vacancy", "searched": {"PET-MAD": {"starts": 20, "forms": 5, "paths": 9}, "r²SCAN": {"forms": 5, "paths": 1}}, "forms": [{"form": "A", "Zr": {"neighbours_A": {"Al": [2.85, 2.86, 2.86, 2.86, 2.86, 2.86, 2.86, 2.86, 2.87, 2.88, 2.88, 2.88]}, "next_atom_beyond_those_A": 3.98, "Voronoi_volume_A3": 16.6, "from_the_nearest_Al_site_A": 0.03}, "emptiest_Al_site_before_it_was_emptied": {"neighbours_A": {"Al": [2.82, 2.82, 2.82, 2.82, 2.82, 2.82, 2.82, 2.82, 2.82, 2.82, 2.82, 2.82]}, "next_atom_beyond_those_A": 3.99, "Voronoi_volume_A3": 15.9}, "nearest_atom_to_that_site_now_A": 2.76, "Zr_to_that_A": 3.97, "over_the_lowest_form_eV": {"r²SCAN": 0.0}}, {"form": "B", "Zr": {"neighbours_A": {"Al": [2.85, 2.86, 2.86, 2.86, 2.86, 2.86, 2.87, 2.87, 2.87, 2.87, 2.88, 2.9]}, "next_atom_beyond_those_A": 3.98, "Voronoi_volume_A3": 16.7, "from_the_nearest_Al_site_A": 0.02}, "emptiest_Al_site_before_it_was_emptied": {"neighbours_A": {"Al": [2.82, 2.82, 2.82, 2.82, 2.82, 2.82, 2.82, 2.82, 2.82, 2.82, 2.82, 2.82]}, "next_atom_beyond_those_A": 3.99, "Voronoi_volume_A3": 15.9}, "nearest_atom_to_that_site_now_A": 2.73, "Zr_to_that_A": 5.63, "over_the_lowest_form_eV": {"r²SCAN": 0.04}}, {"form": "C", "Zr": {"neighbours_A": {"Al": [2.83, 2.84, 2.84, 2.85, 2.86, 2.87, 2.9, 2.9, 2.9, 2.91, 2.94]}, "next_atom_beyond_those_A": 3.75, "Voronoi_volume_A3": 18.3, "from_the_nearest_Al_site_A": 0.15}, "emptiest_Al_site_before_it_was_emptied": {"neighbours_A": {"Al": [2.82, 2.82, 2.82, 2.82, 2.82, 2.82, 2.82, 2.82, 2.82, 2.82, 2.82, 2.82]}, "next_atom_beyond_those_A": 3.99, "Voronoi_volume_A3": 15.9}, "nearest_atom_to_that_site_now_A": 2.68, "Zr_to_that_A": 2.68, "over_the_lowest_form_eV": {"r²SCAN": 0.24}}], "lowest_form_over_the_lowest_state_of_Zr_here_eV": {"r²SCAN": 0.6, "PBEsol": 0.65, "RPBE": 0.54}, "main_hops": [{"hop": 1, "between_forms": ["C", "C"], "atoms_that_move_A": [["Zr", 2.53]], "Zr_at_the_top": {"neighbours_A": {"Al": [2.71, 2.71, 2.71, 2.71, 3.07, 3.08, 3.08, 3.08]}, "next_atom_beyond_those_A": 3.64, "Voronoi_volume_A3": 20.8, "Bader_charge_e": 0.74}, "top_over_its_two_ends_eV": {"r²SCAN": [1.07, 1.07]}, "top_over_the_lowest_form_eV": {"r²SCAN": 1.31}}], "lowest_route_in_any_direction": {"hops_in_a_repeat": 5, "repeat_A": 2.83, "highest_hop": 1, "migration_barrier_eV": {"r²SCAN": 1.31, "PBEsol": 1.29, "RPBE": 1.23}}}, {"defect": "Zr as an interstitial, or on a site beside an interstitial Al atom", "not_calculated": "The learned potential put this defect's forms, and any routes that it found, over 1 eV above another's."}], "at_the_boundary": [{"defect": "Zr on a site", "searched": {"PET-MAD": {"starts": 21, "forms": 5}, "r²SCAN": {"forms": 4}}, "forms": [{"form": "A", "Zr": {"height_A": 0.01, "neighbours_A": {"Al": [2.95, 2.95, 2.97, 2.98, 2.98, 2.98, 2.98, 2.99, 2.99, 2.99, 3.02, 3.03]}, "next_atom_beyond_those_A": 3.93, "Voronoi_volume_A3": 19.5, "from_the_nearest_Al_site_A": 0.04}, "over_the_lowest_form_eV": {"r²SCAN": 0.0}}], "lowest_form_over_the_lowest_state_of_Zr_here_eV": {"r²SCAN": 0.0, "PBEsol": 0.0, "RPBE": 0.0}}, {"defect": "Zr in place of Al, with one Al vacancy", "searched": {"PET-MAD": {"starts": 115, "forms": 100, "paths": 312}, "r²SCAN": {"forms": 19, "paths": 15, "further_tops_looked_at": 13}}, "forms": [{"form": "A", "Zr": {"height_A": 0.0, "neighbours_A": {"Al": [2.94, 2.94, 2.95, 2.96, 2.97, 2.97, 2.97, 2.99, 2.99, 3.0, 3.01, 3.02]}, "next_atom_beyond_those_A": 3.82, "Voronoi_volume_A3": 19.3, "from_the_nearest_Al_site_A": 0.06}, "emptiest_Al_site_before_it_was_emptied": {"height_A": 1.27, "neighbours_A": {"Al": [2.54, 2.73, 2.73, 2.73, 2.76, 2.78, 2.78, 2.94, 2.99, 2.99]}, "next_atom_beyond_those_A": 3.86, "Voronoi_volume_A3": 16.9}, "nearest_atom_to_that_site_now_A": 2.13, "Zr_to_that_A": 5.01, "over_the_lowest_form_eV": {"r²SCAN": 0.0}}, {"form": "B", "Zr": {"height_A": 0.09, "neighbours_A": {"Al": [2.93, 2.93, 3.0, 3.03, 3.1, 3.1, 3.1, 3.16, 3.18, 3.27, 3.27, 3.41, 3.42, 3.65]}, "next_atom_beyond_those_A": 3.86, "Voronoi_volume_A3": 21.4, "from_the_nearest_Al_site_A": 1.18}, "emptiest_Al_site_before_it_was_emptied": {"height_A": 1.27, "neighbours_A": {"Al": [2.54, 2.73, 2.73, 2.73, 2.76, 2.78, 2.78, 2.94, 2.99, 2.99]}, "next_atom_beyond_those_A": 3.86, "Voronoi_volume_A3": 16.9}, "nearest_atom_to_that_site_now_A": 1.36, "Zr_to_that_A": 1.36, "over_the_lowest_form_eV": {"r²SCAN": 0.09}}, {"form": "C", "Zr": {"height_A": 1.35, "neighbours_A": {"Al": [2.85, 2.9, 2.95, 2.96, 3.01, 3.02, 3.04, 3.06, 3.19, 3.24, 3.24, 3.25, 3.26, 3.4, 3.42]}, "next_atom_beyond_those_A": 4.26, "Voronoi_volume_A3": 19.8, "from_the_nearest_Al_site_A": 0.76}, "emptiest_Al_site_before_it_was_emptied": {"height_A": 1.27, "neighbours_A": {"Al": [2.54, 2.73, 2.73, 2.73, 2.76, 2.78, 2.78, 2.94, 2.99, 2.99]}, "next_atom_beyond_those_A": 3.86, "Voronoi_volume_A3": 16.9}, "nearest_atom_to_that_site_now_A": 1.88, "Zr_to_that_A": 2.31, "host_atoms_well_off_their_sites": 1, "over_the_lowest_form_eV": {"r²SCAN": 0.15}}, {"form": "D", "Zr": {"height_A": 1.3, "neighbours_A": {"Al": [2.91, 2.91, 2.95, 3.0, 3.01, 3.05, 3.12, 3.12, 3.13, 3.14, 3.17, 3.21, 3.22, 3.44]}, "next_atom_beyond_those_A": 3.87, "Voronoi_volume_A3": 20.3, "from_the_nearest_Al_site_A": 0.83}, "emptiest_Al_site_before_it_was_emptied": {"height_A": 1.27, "neighbours_A": {"Al": [2.54, 2.73, 2.73, 2.73, 2.76, 2.78, 2.78, 2.94, 2.99, 2.99]}, "next_atom_beyond_those_A": 3.86, "Voronoi_volume_A3": 16.9}, "nearest_atom_to_that_site_now_A": 1.85, "Zr_to_that_A": 3.16, "host_atoms_well_off_their_sites": 2, "over_the_lowest_form_eV": {"r²SCAN": 0.16}}, {"form": "E", "Zr": {"height_A": 1.25, "neighbours_A": {"Al": [2.69, 2.78, 2.8, 2.86, 2.89, 2.95, 2.96, 3.01, 3.04, 3.05, 3.28]}, "next_atom_beyond_those_A": 3.56, "Voronoi_volume_A3": 18.5, "from_the_nearest_Al_site_A": 0.51}, "emptiest_Al_site_before_it_was_emptied": {"height_A": 1.27, "neighbours_A": {"Al": [2.54, 2.73, 2.73, 2.73, 2.76, 2.78, 2.78, 2.94, 2.99, 2.99]}, "next_atom_beyond_those_A": 3.86, "Voronoi_volume_A3": 16.9}, "nearest_atom_to_that_site_now_A": 1.64, "Zr_to_that_A": 4.41, "host_atoms_well_off_their_sites": 1, "over_the_lowest_form_eV": {"r²SCAN": 0.91}}, {"form": "F", "Zr": {"height_A": 1.2, "neighbours_A": {"Al": [2.65, 2.8, 2.82, 2.82, 2.83, 2.86, 2.86, 2.9, 2.97, 2.99]}, "next_atom_beyond_those_A": 3.87, "Voronoi_volume_A3": 18.1, "from_the_nearest_Al_site_A": 0.12}, "emptiest_Al_site_before_it_was_emptied": {"height_A": 1.27, "neighbours_A": {"Al": [2.54, 2.73, 2.73, 2.73, 2.76, 2.78, 2.78, 2.94, 2.99, 2.99]}, "next_atom_beyond_those_A": 3.86, "Voronoi_volume_A3": 16.9}, "nearest_atom_to_that_site_now_A": 2.12, "Zr_to_that_A": 4.82, "over_the_lowest_form_eV": {"r²SCAN": 1.01}}], "main_hops": [{"hop": 1, "between_forms": ["F", "E"], "atoms_that_move_A": [["Al", 1.05]], "Al_at_the_top": {"height_A": 1.85, "neighbours_A": {"Al": [2.71, 2.79, 2.8, 2.86, 2.91, 2.93, 2.93, 3.0, 3.03], "Zr": [2.86]}, "next_atom_beyond_those_A": 3.7, "Voronoi_volume_A3": 19.1}, "top": "Its higher end, as no barrier was found between the two.", "top_over_its_two_ends_eV": {"r²SCAN": [0.0, 0.1]}, "top_over_the_lowest_form_eV": {"r²SCAN": 1.01}}, {"hop": 2, "between_forms": ["F", "one that isn't listed"], "atoms_that_move_A": [["Al", 1.87], ["Al", 1.39], ["Al", 0.96], ["Al", 0.85]], "Al_at_the_top": {"height_A": 0.2, "neighbours_A": {"Al": [2.75, 2.81, 2.82, 2.87, 2.92, 3.13, 3.17, 3.19, 3.2, 3.41]}, "next_atom_beyond_those_A": 3.53, "Voronoi_volume_A3": 20.9}, "top_over_the_lowest_form_eV": {"r²SCAN": 1.04}}, {"hop": 3, "between_forms": ["C", "E"], "atoms_that_move_A": [["Zr", 1.81], ["Al", 1.5], ["Al", 1.1], ["Al", 1.09]], "Zr_at_the_top": {"height_A": 1.31, "neighbours_A": {"Al": [2.75, 2.76, 2.8, 2.81, 2.93, 2.98, 3.02, 3.09, 3.19, 3.26, 3.43, 3.45]}, "next_atom_beyond_those_A": 3.85, "Voronoi_volume_A3": 19.8}, "top_over_its_two_ends_eV": {"r²SCAN": [0.98, 0.22]}, "top_over_the_lowest_form_eV": {"r²SCAN": 1.13}}, {"hop": 4, "between_forms": ["D", "F"], "atoms_that_move_A": [["Al", 3.31], ["Zr", 3.26], ["Al", 1.28], ["Al", 1.19]], "Zr_at_the_top": {"height_A": 1.28, "neighbours_A": {"Al": [2.72, 2.73, 2.78, 2.87, 2.88, 2.89, 2.99, 3.01, 3.06]}, "next_atom_beyond_those_A": 3.4, "Voronoi_volume_A3": 19.0}, "top_over_its_two_ends_eV": {"r²SCAN": [1.27, 0.42]}, "top_over_the_lowest_form_eV": {"r²SCAN": 1.43}}], "lowest_route_along_[001]": {"hops_in_a_repeat": 10, "repeat_A": {"[001]": 3.99, "[1-20]": 0.0}, "highest_hop": 3, "migration_barrier_eV": {"r²SCAN": 1.13, "PBEsol": 0.93, "RPBE": 0.9}}, "lowest_route_along_[1-20]": {"hops_in_a_repeat": 11, "repeat_A": {"[001]": 2.0, "[1-20]": 4.47}, "highest_hop": 4, "migration_barrier_eV": {"r²SCAN": 1.43, "PBEsol": 1.16, "RPBE": 1.13}}}, {"defect": "Zr as an interstitial, or on a site beside an interstitial Al atom", "searched": {"PET-MAD": {"starts": 121, "forms": 60, "paths": 892}, "r²SCAN": {"forms": 11, "paths": 5, "further_tops_looked_at": 19}}, "forms": [{"form": "A", "Zr": {"height_A": 0.01, "neighbours_A": {"Al": [2.88, 2.96, 2.98, 2.99, 2.99, 3.0, 3.01, 3.03, 3.03, 3.07, 3.07, 3.08, 3.08]}, "next_atom_beyond_those_A": 3.95, "Voronoi_volume_A3": 19.6, "from_the_nearest_Al_site_A": 0.04}, "Al_atom_farthest_off_a_site": {"height_A": 0.02, "neighbours_A": {"Al": [2.55, 2.56, 2.6, 2.6, 2.62, 2.64, 2.65, 2.92, 3.2, 3.23], "Zr": [2.88]}, "next_atom_beyond_those_A": 4.07, "Voronoi_volume_A3": 14.7, "from_the_nearest_Al_site_A": 2.31}, "Zr_to_that_A": 2.88, "host_atoms_well_off_their_sites": 1, "over_the_lowest_form_eV": {"r²SCAN": 0.0}}, {"form": "B", "Zr": {"height_A": 0.01, "neighbours_A": {"Al": [2.93, 2.94, 2.96, 2.96, 2.96, 2.96, 2.97, 2.98, 3.01, 3.01, 3.08, 3.08]}, "next_atom_beyond_those_A": 3.78, "Voronoi_volume_A3": 19.5, "from_the_nearest_Al_site_A": 0.07}, "Al_atom_farthest_off_a_site": {"height_A": 0.0, "neighbours_A": {"Al": [2.54, 2.54, 2.61, 2.61, 2.63, 2.63, 2.71, 2.85, 2.85, 3.28, 3.28]}, "next_atom_beyond_those_A": 3.92, "Voronoi_volume_A3": 14.8, "from_the_nearest_Al_site_A": 2.26}, "Zr_to_that_A": 4.83, "host_atoms_well_off_their_sites": 1, "over_the_lowest_form_eV": {"r²SCAN": 0.05}}, {"form": "C", "Zr": {"height_A": 1.31, "neighbours_A": {"Al": [2.84, 2.88, 2.94, 2.95, 2.96, 3.02, 3.07, 3.14, 3.18, 3.19, 3.25, 3.27, 3.28, 3.33, 3.51]}, "next_atom_beyond_those_A": 3.89, "Voronoi_volume_A3": 19.7, "from_the_nearest_Al_site_A": 0.82}, "Al_atom_farthest_off_a_site": {"height_A": 0.08, "neighbours_A": {"Al": [2.49, 2.52, 2.65, 2.67, 2.7, 2.73, 2.76, 2.78, 2.78, 2.88]}, "next_atom_beyond_those_A": 3.49, "Voronoi_volume_A3": 14.8, "from_the_nearest_Al_site_A": 1.99}, "Zr_to_that_A": 4.9, "host_atoms_well_off_their_sites": 1, "over_the_lowest_form_eV": {"r²SCAN": 0.53}}, {"form": "D", "Zr": {"height_A": 1.24, "neighbours_A": {"Al": [2.72, 2.72, 2.78, 2.8, 2.83, 2.84, 2.9, 2.95, 2.96, 2.99, 3.12]}, "next_atom_beyond_those_A": 3.6, "Voronoi_volume_A3": 17.6, "from_the_nearest_Al_site_A": 0.21}, "Al_atom_farthest_off_a_site": {"height_A": 0.05, "neighbours_A": {"Al": [2.52, 2.54, 2.6, 2.64, 2.69, 2.73, 2.81, 2.9], "Zr": [2.72]}, "next_atom_beyond_those_A": 3.35, "Voronoi_volume_A3": 15.1, "from_the_nearest_Al_site_A": 2.18}, "Zr_to_that_A": 2.72, "host_atoms_well_off_their_sites": 1, "over_the_lowest_form_eV": {"r²SCAN": 0.73}}, {"form": "E", "Zr": {"height_A": 0.07, "neighbours_A": {"Al": [2.69, 2.73, 2.74, 2.74, 2.75, 2.75, 2.78, 2.93, 2.96, 2.99, 3.04, 3.07]}, "next_atom_beyond_those_A": 4.12, "Voronoi_volume_A3": 16.0, "from_the_nearest_Al_site_A": 1.98}, "host_atoms_well_off_their_sites": 2, "over_the_lowest_form_eV": {"r²SCAN": 1.5}}], "main_hops": [{"hop": 1, "between_forms": ["D", "E"], "atoms_that_move_A": [["Al", 2.42], ["Zr", 2.27], ["Al", 1.47], ["Al", 1.12], ["Al", 0.84]], "Zr_at_the_top": {"height_A": 0.06, "neighbours_A": {"Al": [2.68, 2.68, 2.7, 2.73, 2.74, 2.74, 2.76, 2.96, 3.0, 3.04, 3.05]}, "next_atom_beyond_those_A": 3.61, "Voronoi_volume_A3": 16.4}, "top_over_its_two_ends_eV": {"r²SCAN": [0.76, -0.01]}, "top_over_the_lowest_form_eV": {"r²SCAN": 1.49}}, {"hop": 2, "between_forms": ["E", "D"], "atoms_that_move_A": [["Al", 2.02], ["Zr", 2.01], ["Al", 1.5], ["Al", 1.13]], "Zr_at_the_top": {"height_A": 0.12, "neighbours_A": {"Al": [2.68, 2.72, 2.73, 2.75, 2.75, 2.77, 2.79, 2.93, 2.99, 3.01, 3.06, 3.12]}, "next_atom_beyond_those_A": 4.03, "Voronoi_volume_A3": 16.2}, "top_over_its_two_ends_eV": {"r²SCAN": [0.0, 0.77]}, "top_over_the_lowest_form_eV": {"r²SCAN": 1.5}}, {"hop": 3, "between_forms": ["D", "C"], "atoms_that_move_A": [["Al", 2.57], ["Al", 2.54], ["Al", 2.45], ["Zr", 2.24]], "Zr_at_the_top": {"height_A": 0.57, "neighbours_A": {"Al": [2.71, 2.78, 2.79, 2.79, 2.86, 2.9, 2.92, 2.94, 2.96, 3.09, 3.11, 3.36]}, "next_atom_beyond_those_A": 4.01, "Voronoi_volume_A3": 17.6}, "top_over_its_two_ends_eV": {"r²SCAN": [0.98, 1.18]}, "top_over_the_lowest_form_eV": {"r²SCAN": 1.71}}], "lowest_route_along_[001]": {"hops_in_a_repeat": 3, "repeat_A": {"[001]": 3.99, "[1-20]": 0.0}, "highest_hop": 2, "migration_barrier_eV": {"r²SCAN": 1.5, "PBEsol": 1.13, "RPBE": 1.11}}, "lowest_route_along_[1-20]": {"hops_in_a_repeat": 6, "repeat_A": {"[001]": 2.0, "[1-20]": 4.47}, "highest_hop": 3, "migration_barrier_eV": {"r²SCAN": 1.71, "PBEsol": 1.34, "RPBE": 1.26}}}], "result": {"in the perfect crystal": {"carried_in_r²SCAN_by": "Zr in place of Al, with one Al vacancy", "activation_energy_eV": {"r²SCAN": 1.91, "PBEsol": 1.95, "RPBE": 1.77}}, "along [001]": {"carried_in_r²SCAN_by": "Zr in place of Al, with one Al vacancy", "activation_energy_eV": {"r²SCAN": 1.57, "PBEsol": 1.29, "RPBE": 1.27}}, "along [1-20]": {"carried_in_r²SCAN_by": "Zr in place of Al, with one Al vacancy", "activation_energy_eV": {"r²SCAN": 1.87, "PBEsol": 1.5, "RPBE": 1.43}}, "segregation_energy_eV_negative_if_bound": {"r²SCAN": -0.47, "PBEsol": -0.19, "RPBE": -0.2}, "easiest_top_over_the_lowest_state_in_the_perfect_crystal_eV": {"r²SCAN": 1.1, "PBEsol": 1.1, "RPBE": 1.07}, "easiest_direction_less_the_perfect_crystal_eV": {"r²SCAN": -0.34, "PBEsol": -0.66, "RPBE": -0.5}, "agreement": "The methods agree on the sign. In r²SCAN, PBEsol and RPBE the activation energy is lower along the boundary. They span 0.32 eV, or 48% of the largest.", "with_the_segregation_energy_counted": {"about": "That difference plus the segregation energy is the change in the activation energy of the flux of Zr, while it's dilute and in equilibrium with the perfect crystal. A strongly bound one soon fills its sites, and then gains less.", "easiest_direction_less_the_perfect_crystal_eV": {"r²SCAN": -0.81, "PBEsol": -0.85, "RPBE": -0.7}, "agreement": "The methods agree on the sign. In r²SCAN, PBEsol and RPBE that flux has a lower activation energy along the boundary. They span 0.15 eV, or 18% of the largest."}, "log10_rates": {"about": "The common logarithm of (kT/h) exp(−E/kT), per second, with that activation energy as E. The prefactor is assumed, and entropies and correlation are left out, so it may be off by a few powers of ten.", "at_100_C": {"easiest direction": {"r²SCAN": -8.3, "PBEsol": -4.5, "RPBE": -4.3, "spread": 4.0}, "perfect crystal": {"r²SCAN": -12.9, "PBEsol": -13.4, "RPBE": -11.0, "spread": 2.4}}, "at_400_C": {"easiest direction": {"r²SCAN": 1.4, "PBEsol": 3.5, "RPBE": 3.6, "spread": 2.2}, "perfect crystal": {"r²SCAN": -1.2, "PBEsol": -1.5, "RPBE": -0.1, "spread": 1.4}}}}, "structures": {"of": "Zr in place of Al, with one Al vacancy, at the boundary, relaxed in r²SCAN", "cell_A": [[9.9866, 4.4662, 0.0], [0.0, 8.9323, 0.0], [0.0, 0.0, 29.5646]], "boundary_at_z_A": 14.78, "symbols": "Al Al Al Al Al Al Al Al Al Al Al Al Al Al Al Al Al Al Al Al Al Al Al Al Al Al Al Al Al Al Al Al Al Al Al Al Al Al Al Al Al Al Al Al Al Al Al Al Al Al Al Al Al Al Al Al Al Al Al Al Al Al Al Al Al Al Al Al Al Al Al Al Al Al Al Al Al Al Al Al Al Al Al Al Al Al Al Al Al Al Al Al Al Al Al Al Al Al Al Al Al Al Al Al Al Al Al Al Al Al Al Al Al Al Al Al Al Al Al Al Al Al Al Al Al Al Al Al Al Al Al Al Al Al Al Al Al Al Al Al Al Al Al Al Al Al Al Al Al Al Al Al Al Al Al Al Al Al Zr", "lowest_form_A": [[2.0, 0.94, 0.0], [2.0, 3.58, 1.27], [0.0, 1.78, 1.97], [0.0, 1.78, 27.6], [2.0, 3.58, 28.3], [4.0, 5.4, 0.0], [4.0, 8.05, 1.27], [2.0, 6.25, 1.97], [2.0, 6.25, 27.6], [4.0, 8.05, 28.3], [7.99, 5.4, 0.0], [7.99, 8.05, 1.27], [5.99, 6.25, 1.97], [5.99, 6.25, 27.6], [7.99, 8.05, 28.3], [5.99, 9.87, 0.0], [5.99, 12.52, 1.27], [4.0, 10.72, 1.97], [4.0, 10.72, 27.6], [5.99, 12.52, 28.3], [9.99, 9.87, 0.0], [9.99, 12.52, 1.27], [7.99, 10.72, 1.97], [7.99, 10.72, 27.6], [9.99, 12.52, 28.3], [2.0, 0.02, 2.91], [2.0, 2.68, 3.85], [-0.0, 0.9, 4.71], [0.0, 3.59, 5.61], [2.0, 1.79, 6.51], [-0.0, 0.0, 7.41], [0.0, 2.69, 8.29], [2.01, 0.89, 9.2], [2.01, 3.58, 10.11], [0.01, 1.79, 10.91], [-0.01, 4.43, 11.9], [2.0, 2.67, 12.75], [0.01, 0.93, 13.5], [0.02, 0.93, 16.07], [2.01, 2.69, 16.81], [-0.01, 4.45, 17.67], [-0.01, 1.79, 18.65], [2.0, 3.58, 19.47], [2.0, 0.89, 20.38], [0.0, 2.69, 21.28], [-0.01, 0.0, 22.16], [2.0, 1.79, 23.06], [-0.0, 3.58, 23.95], [-0.0, 0.9, 24.85], [2.0, 2.67, 25.71], [2.0, 0.02, 26.66], [3.99, 4.49, 2.91], [4.0, 7.14, 3.86], [2.0, 5.37, 4.71], [2.0, 8.05, 5.61], [4.0, 6.26, 6.52], [2.0, 4.48, 7.41], [2.0, 7.16, 8.3], [4.0, 5.36, 9.23], [4.01, 8.04, 10.13], [1.99, 6.28, 10.96], [2.0, 8.9, 11.89], [4.07, 7.1, 12.92], [1.99, 5.4, 13.5], [2.01, 8.01, 14.78], [1.97, 5.4, 16.07], [4.0, 7.14, 16.68], [2.0, 8.93, 17.7], [1.98, 6.27, 18.61], [4.0, 8.04, 19.45], [4.0, 5.36, 20.33], [2.0, 7.16, 21.26], [2.0, 4.48, 22.16], [4.0, 6.26, 23.05], [1.99, 8.05, 23.96], [2.0, 5.37, 24.85], [4.0, 7.14, 25.71], [3.99, 4.49, 26.65], [7.99, 4.49, 2.91], [7.99, 7.14, 3.86], [5.99, 5.37, 4.72], [5.99, 8.05, 5.62], [7.98, 6.26, 6.52], [5.99, 4.47, 7.42], [6.0, 7.15, 8.35], [7.97, 5.36, 9.21], [7.99, 8.04, 10.12], [5.98, 6.25, 11.09], [6.0, 8.95, 11.93], [7.94, 7.12, 12.84], [6.02, 8.09, 14.79], [5.95, 5.35, 15.64], [7.96, 7.13, 16.71], [5.99, 8.94, 17.64], [5.98, 6.26, 18.49], [7.98, 8.03, 19.45], [7.97, 5.36, 20.35], [5.99, 7.15, 21.22], [5.98, 4.47, 22.15], [7.98, 6.26, 23.05], [5.99, 8.05, 23.95], [5.99, 5.37, 24.85], [7.99, 7.14, 25.71], [7.99, 4.49, 26.66], [6.0, 8.96, 2.92], [5.99, 11.6, 3.86], [4.0, 9.84, 4.71], [3.99, 12.52, 5.61], [5.99, 10.73, 6.52], [4.01, 8.94, 7.42], [4.0, 11.62, 8.31], [6.01, 9.83, 9.22], [5.99, 12.52, 10.15], [4.02, 10.74, 10.96], [4.04, 13.41, 11.98], [5.99, 11.7, 12.96], [3.98, 9.81, 13.51], [3.86, 12.41, 14.78], [3.97, 9.82, 16.05], [5.99, 11.64, 16.67], [4.04, 13.41, 17.6], [4.01, 10.75, 18.61], [5.99, 12.51, 19.44], [6.0, 9.83, 20.35], [4.0, 11.62, 21.26], [4.0, 8.94, 22.15], [5.98, 10.72, 23.05], [3.99, 12.52, 23.96], [3.99, 9.83, 24.85], [5.99, 11.6, 25.72], [5.99, 8.95, 26.65], [9.99, 8.96, 2.91], [9.98, 11.6, 3.86], [7.98, 9.84, 4.71], [7.99, 12.52, 5.61], [9.98, 10.72, 6.52], [7.98, 8.94, 7.41], [7.98, 11.62, 8.31], [9.98, 9.83, 9.21], [9.97, 12.52, 10.11], [7.99, 10.76, 10.98], [7.94, 13.42, 11.96], [9.99, 11.66, 12.84], [8.01, 9.85, 13.51], [8.02, 12.48, 14.77], [8.0, 9.86, 16.06], [9.98, 11.66, 16.74], [7.94, 13.42, 17.61], [7.99, 10.75, 18.6], [9.97, 12.51, 19.47], [9.98, 9.83, 20.37], [7.98, 11.62, 21.26], [7.98, 8.94, 22.16], [9.98, 10.72, 23.06], [7.98, 12.52, 23.96], [7.98, 9.83, 24.85], [9.98, 11.6, 25.72], [9.98, 8.95, 26.65], [0.04, 3.58, 14.78]], "top_of_the_easiest_route_A": [[2.0, 0.94, 0.0], [2.0, 3.58, 1.27], [0.0, 1.78, 1.97], [0.0, 1.78, 27.6], [2.0, 3.58, 28.3], [4.0, 5.4, 0.0], [4.0, 8.05, 1.27], [2.0, 6.25, 1.97], [2.0, 6.25, 27.6], [4.0, 8.05, 28.3], [7.99, 5.4, 0.0], [7.99, 8.05, 1.27], [5.99, 6.25, 1.97], [5.99, 6.25, 27.6], [7.99, 8.05, 28.3], [5.99, 9.87, 0.0], [5.99, 12.52, 1.27], [4.0, 10.72, 1.97], [4.0, 10.72, 27.6], [5.99, 12.52, 28.3], [9.99, 9.87, 0.0], [9.99, 12.52, 1.27], [7.99, 10.72, 1.97], [7.99, 10.72, 27.6], [9.99, 12.52, 28.3], [2.0, 0.01, 2.91], [2.0, 2.66, 3.84], [0.01, 0.88, 4.7], [0.01, 3.56, 5.59], [2.02, 1.75, 6.49], [0.02, -0.06, 7.39], [0.02, 2.64, 8.26], [2.04, 0.81, 9.13], [2.04, 3.48, 10.14], [0.01, 1.7, 10.79], [-0.03, 4.29, 11.92], [-0.26, 3.78, 14.96], [-0.14, 0.93, 16.02], [1.94, 2.76, 16.45], [0.02, 4.53, 17.64], [0.0, 1.87, 18.57], [1.97, 3.63, 19.44], [1.97, 0.95, 20.36], [-0.02, 2.73, 21.26], [-0.02, 0.05, 22.17], [1.98, 1.82, 23.06], [-0.01, 3.61, 23.96], [-0.01, 0.92, 24.86], [1.99, 2.68, 25.72], [1.99, 0.03, 26.66], [4.0, 4.48, 2.9], [4.0, 7.12, 3.85], [2.01, 5.34, 4.7], [2.01, 8.01, 5.61], [4.01, 6.22, 6.51], [2.02, 4.42, 7.42], [2.03, 7.07, 8.32], [4.01, 5.31, 9.21], [4.04, 7.95, 10.12], [2.0, 6.1, 11.14], [2.05, 8.77, 11.76], [3.95, 7.09, 12.97], [2.04, 4.29, 13.53], [2.0, 8.24, 14.87], [1.95, 5.58, 15.81], [3.97, 7.23, 16.7], [1.97, 9.03, 17.66], [1.97, 6.34, 18.56], [3.95, 8.1, 19.46], [3.95, 5.41, 20.35], [1.98, 7.2, 21.26], [1.98, 4.51, 22.15], [3.97, 6.29, 23.06], [1.98, 8.08, 23.96], [1.98, 5.39, 24.85], [3.98, 7.15, 25.72], [3.99, 4.5, 26.66], [8.0, 4.48, 2.91], [8.0, 7.12, 3.85], [6.0, 5.35, 4.71], [6.02, 8.02, 5.61], [8.01, 6.22, 6.51], [6.01, 4.43, 7.4], [6.02, 7.1, 8.31], [8.02, 5.29, 9.2], [7.98, 8.02, 10.11], [6.05, 6.23, 10.98], [5.94, 8.86, 11.98], [8.0, 7.12, 12.9], [6.05, 5.33, 13.52], [5.98, 8.03, 14.79], [5.98, 5.43, 16.06], [7.91, 7.23, 16.84], [5.95, 8.98, 17.73], [5.93, 6.32, 18.64], [7.98, 8.09, 19.49], [7.98, 5.41, 20.37], [5.97, 7.2, 21.27], [5.97, 4.52, 22.18], [7.98, 6.29, 23.07], [5.97, 8.08, 23.97], [5.98, 5.39, 24.86], [7.99, 7.15, 25.72], [7.98, 4.5, 26.66], [6.0, 8.94, 2.91], [5.99, 11.59, 3.85], [4.0, 9.81, 4.7], [4.0, 12.49, 5.6], [6.01, 10.68, 6.51], [4.03, 8.88, 7.4], [4.04, 11.58, 8.28], [6.02, 9.78, 9.23], [6.08, 12.48, 10.11], [4.03, 10.69, 10.9], [4.09, 13.35, 11.86], [6.02, 11.58, 12.8], [3.74, 10.03, 13.46], [4.24, 12.49, 14.84], [4.06, 9.9, 16.02], [5.99, 11.7, 16.85], [3.9, 13.46, 17.61], [3.94, 10.82, 18.59], [5.95, 12.57, 19.5], [5.96, 9.88, 20.38], [3.97, 11.66, 21.26], [3.97, 8.98, 22.16], [5.97, 10.76, 23.07], [3.98, 12.54, 23.96], [3.98, 9.85, 24.86], [5.99, 11.62, 25.72], [5.99, 8.96, 26.66], [9.99, 8.95, 2.9], [10.0, 11.59, 3.84], [8.0, 9.81, 4.7], [8.0, 12.49, 5.6], [10.01, 10.68, 6.5], [8.02, 8.9, 7.41], [8.02, 11.56, 8.29], [10.03, 9.74, 9.22], [10.03, 12.38, 10.08], [8.05, 10.72, 10.97], [8.22, 13.4, 12.03], [10.14, 11.61, 13.01], [7.99, 9.89, 13.52], [8.01, 12.53, 14.78], [7.89, 9.92, 16.08], [9.95, 11.68, 16.76], [7.95, 13.45, 17.73], [7.98, 10.79, 18.64], [9.98, 12.56, 19.48], [9.98, 9.88, 20.38], [7.97, 11.67, 21.28], [7.97, 8.98, 22.17], [9.97, 10.75, 23.06], [7.97, 12.54, 23.96], [7.98, 9.86, 24.86], [9.98, 11.62, 25.72], [9.98, 8.96, 26.66], [0.68, 1.59, 13.47]]}, "notes_on_the_results": {"doubts": ["For Zr in place of Al, with one Al vacancy, at the boundary: in this narrow cell it can travel through its periodic image, by a closed row of displaced atoms or by leaving a part of itself behind, which is no lone defect's route. Such forms, and the hops whose proposed paths do so, were set aside. ", "For Zr in place of Al, with one Al vacancy, at the boundary: its highest hop along [1-20] moves 4 atoms at once, by 9.0 Å in all, in a cell only 8.9 Å wide, so its barrier may depend on that width.", "For Zr as an interstitial, or on a site beside an interstitial Al atom, at the boundary: at its highest point along [1-20] the two sides have sheared by 0.6 Å, which one defect couldn't do to a wide boundary, so that barrier may depend on the cell's width.", "For Zr as an interstitial, or on a site beside an interstitial Al atom, at the boundary: its highest hop along [1-20] moves 4 atoms at once, by 9.8 Å in all, in a cell only 8.9 Å wide, so its barrier may depend on that width."]}, "run_times": ["search for forms and paths on the learned potential PET-MAD, 26 runs (107 to 161 atoms): 2 to 3,318 s each on 8 vCPUs (AMD EPYC, Intel Xeon).", "search for forms and paths on the learned potential PET-MAD, 4 runs (159 to 161 atoms): 48 to 7,397 s each on 16 vCPUs (AMD EPYC, Intel Xeon).", "force constants on the learned potential PET-MAD, from which DFT's optimiser starts, 20 runs (159 to 161 atoms): 49 to 297 s each on 8 vCPUs (AMD EPYC, Intel Xeon).", "r²SCAN relaxations of forms, paths and saddles in the DFT code, 28 runs (159 to 161 atoms): 9 to 110 s each on one H100.", "r²SCAN single point, with a search for lower electronic states, in the DFT code, 26 runs (107 to 256 atoms): 14 to 29 s each on one H100.", "PBEsol stresses of the perfect crystal, for its lattice, in the DFT code (1 atoms): 4 s on 16 vCPUs (AMD EPYC).", "PBEsol single point, with a search for lower electronic states, in the DFT code, 13 runs (107 to 161 atoms): 12 to 22 s each on one H100.", "RPBE stresses of the perfect crystal, for its lattice, in the DFT code (1 atoms): 4 s on 16 vCPUs (AMD EPYC).", "RPBE single point, with a search for lower electronic states, in the DFT code, 13 runs (107 to 161 atoms): 12 to 33 s each on one H100.", "r²SCAN single point, with a search for lower electronic states, in the DFT code (160 atoms): 15 s on one H200.", "PBEsol single point, with a search for lower electronic states, in the DFT code (160 atoms): 111 s on 16 vCPUs (AMD EPYC).", "RPBE single point, with a search for lower electronic states, in the DFT code (160 atoms): 113 s on 16 vCPUs (AMD EPYC).", "r²SCAN relaxations of forms, paths and saddles in the DFT code, 6 runs (107 to 108 atoms): 71 to 153 s each on 8 vCPUs (AMD EPYC 9755).", "r²SCAN single point, with a search for lower electronic states, in the DFT code (108 atoms): 95 s on 8 vCPUs (AMD EPYC).", "PBEsol single point, with a search for lower electronic states, in the DFT code (108 atoms): 39 s on 8 vCPUs (AMD EPYC).", "RPBE single point, with a search for lower electronic states, in the DFT code (108 atoms): 50 s on 8 vCPUs (AMD EPYC).", "r²SCAN relaxation, 2 runs (108 to 256 atoms): 42 to 106 s each on 8 vCPUs (AMD EPYC 9755)."]}